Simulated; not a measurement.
{"formula": "Ta4C2SbAs", "space_group": "P-6m2", "property": "Mössbauer parameters", "of": {"nucleus": "121Sb"}, "method": {"name": "r²SCAN", "program": "dft", "known_error": "In our tests its isomer shifts missed 16 measured ones by 0.5 mm/s on average, and its quadrupole couplings missed 83 measured ones of various elements, three of them Sb's, by 10% in the median."}, "notes": ["The parameters are for atoms at rest. Velocities are for the γ ray of 37.13 keV. The coupling is eQVzz, for the ground level's tabulated quadrupole moment Q of −543 mb (Stone, IAEA, INDC(NDS)-0833, 2021).", "The isomer shift is against InSb, from the density at the nucleus by a straight line that is fitted to the measured shifts of 16 sites. In our tests that line put InSb itself at +0.47 mm/s, and not at zero. How well it ranks similar crystals hasn't been tested.", "Spin–orbit coupling is left out, which can move the gradients at and beside Ta and Sb. In our tests it moved some heavy elements' by next to nothing, and Bi's in Bi₂Se₃ by over half."], "values": {"sites": {"Sb": {"isomer_shift_mm_per_s": 1.08, "quadrupole_coupling_mm_per_s": 4.83, "Vzz_1e21_V_per_m2": -11.0, "asymmetry": 0, "Vzz_axis": "along c"}}}, "structure": {"cell": {"a": 3.348, "c": 12.339}, "sites": [["Ta", "2g", 0, 0, 0.352], ["Ta", "2h", "1/3", "2/3", 0.1745], ["C", "2i", "2/3", "1/3", 0.2605], ["Sb", "1a", 0, 0, 0], ["As", "1d", "1/3", "2/3", 0.5]], "relaxed_in": "r²SCAN", "starting_structure": "a calculated one from the Open Quantum Materials Database"}, "ground_state": {"method": "r²SCAN", "program": "dft", "energy_above_hull_meV_per_atom": 93, "magnetic_order": "none"}, "notes_on_the_results": {"notes": ["By Löwdin's projections, Sb's valence shell holds 1.54 s and 3.56 p electrons, of which the p orbital along the axis of Vzz holds 1.28 electrons, and the two across it 1.14 each on average. These counts move charge from anions to cations, so they compare only between sites with like neighbours, and to about 0.03 electron. In our tests an imbalance of under 0.2 electron followed the gradient poorly. In a few test crystals an s electron was worth about −19 mm/s of shift, and a p electron +1."]}, "run_times": {"this_property": ["r²SCAN single point with electric field gradients (8 atoms, 4,032 k-points): 16 s on 16 vCPUs (AMD EPYC).", "r²SCAN single point with electric field gradients (8 atoms, 2,166 k-points): 31 s on 4 vCPUs (AMD EPYC).", "r²SCAN single point (8 atoms, 900 k-points): 24 s on 4 vCPUs (AMD EPYC).", "Together these used 7.9 vCPU-minutes."]}}